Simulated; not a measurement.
{"formula": "ScCuAu4", "space_group": "P4/mmm", "property": "Mössbauer parameters", "of": {"nucleus": "197Au"}, "method": {"name": "r²SCAN", "program": "dft", "known_error": "Those of linear gold(I) were 11 to 38% too small, and those of square-planar gold(III) up to 1.9 mm/s off, most of all where the measured one is near zero."}, "notes": ["Spin–orbit coupling is left out, which can move the gradients at and beside Au. In our tests it moved some heavy elements' by next to nothing, and Bi's in Bi₂Se₃ by over half.", "The line was fitted to shifts from −1.47 to +2.45 mm/s, so one outside that range may be further off."], "caution": "Some of these results are doubtful; see the notes after them.", "structure": {"cell": {"a": 3.436, "c": 8.712}, "sites": [["Sc", "1a", 0, 0, 0], ["Cu", "1d", 0.5, 0.5, 0.5], ["Au", "2g", 0, 0, 0.3446], ["Au", "2h", 0.5, 0.5, 0.1726]], "relaxed_in": "r²SCAN", "starting_structure": "a calculated one from the Open Quantum Materials Database"}, "values": {"sites": {"Au1": {"isomer_shift_mm_per_s": null, "quadrupole_splitting_mm_per_s": -0.28, "Vzz_1e21_V_per_m2": -2.68, "asymmetry": 0, "Vzz_axis": "along c (along its bonds to Au and Sc)"}, "Au2": {"isomer_shift_mm_per_s": null, "quadrupole_splitting_mm_per_s": -1.3, "Vzz_1e21_V_per_m2": -12.3, "asymmetry": 0, "Vzz_axis": "along c (along its bonds to Au and Cu)"}}}, "ground_state": {"method": "r²SCAN", "program": "dft", "energy_above_hull_meV_per_atom": 89, "magnetic_order": "none"}, "notes_on_the_results": {"notes": ["The parameters are for atoms at rest. Velocities are for the γ ray of 77.3 keV. The splitting has the sign of eQVzz, for the ground level's tabulated quadrupole moment Q of +547 mb (Stone, IAEA, INDC(NDS)-0833, 2021). A site's number counts its element's sites in the structure's order.", "At Au1 the isomer shift comes out as +1.57 mm/s.", "At Au1, a coarser mesh of k-points changes the quadrupole splitting by 0.03 mm/s.", "At Au2 the isomer shift comes out as +3.89 mm/s.", "By Löwdin's projections in the DFT code, Au1's d orbitals hold 9.76 electrons, and dxy + dx²−y² − (dxz + dyz)/2 − dz² is +0.04, with z along the axis of Vzz; Au2's d orbitals hold 9.65 electrons, and dxy + dx²−y² − (dxz + dyz)/2 − dz² is 0.00, with z along the axis of Vzz. These counts move charge from anions to cations, so they compare only between sites with like neighbours, and to about 0.03 electron. A positive imbalance makes Vzz more positive, but uneven p orbitals, which aren't counted, often outweigh it.", "The isomer shift is against a source in Pt, from the density at the nucleus by a straight line that is fitted to the measured shifts of 12 sites. It misses those by nearly a fifth of their range, so the shift isn't given as a value."]}, "run_times": {"this_property": ["r²SCAN single point with electric field gradients (6 atoms, 3,888 k-points): 38 s on 4 vCPUs (Intel Xeon).", "r²SCAN single point with electric field gradients on a coarser k-mesh as a check (6 atoms, 1,690 k-points): 33 s on 4 vCPUs (Intel Xeon).", "r²SCAN single point (6 atoms, 784 k-points): 27 s on 4 vCPUs (Intel Xeon).", "Together these used 6.5 vCPU-minutes."]}}